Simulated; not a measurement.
{"formula": "CaPd4ZnGa2", "space_group": "R-3m", "property": "Bader charges", "method": {"name": "r²SCAN, with Bader's analysis of the density", "program": "our DFT code", "known_error": "In our tests on over 100 crystals, our DFT code's and VASP's mean charges of an element differed by 0.01 e in the median, and by about 0.3 e at most, in perchlorates, where our DFT code's match a calculation with all the electrons."}, "notes": ["Sites are numbered by element in the order of the structure's list, and are given only where an element's atoms differ by 0.05 e or more.", "A Bader charge is not an oxidation state: in a salt it's usually smaller, and in an alloy it also counts how the atoms share the space.", "Our own script averages the atoms' charges, and gives any maximum of the density on a bond between two like atoms of a non-metal or metalloid to those atoms.", "Electrons between the atoms, as in an electride, count as an atom's unless the density has a maximum there."], "values": {"mean_charges_e": {"Ca": 1.42, "Pd": -0.68, "Zn": 0.52, "Ga": 0.39}, "charges_of_unlike_sites_e": {"Pd1": -0.49, "Pd2": -0.86}, "mean_basin_volumes_Å3": {"Ca": 13.6, "Pd": 20.1, "Zn": 10.8, "Ga": 14.9}}, "structure": {"cell": {"a": 4.305, "c": 25.128}, "sites": [["Ca", "3a", 0, 0, 0], ["Pd", "6c", 0, 0, 0.131], ["Pd", "6c", 0, 0, 0.4026], ["Zn", "3b", 0, 0, 0.5], ["Ga", "6c", 0, 0, 0.2411]], "relaxed_in": "r²SCAN", "starting_structure": "a calculated one from the Alexandria database"}, "ground_state": {"method": "r²SCAN", "program": "our DFT code", "energy_above_hull_meV_per_atom": 108, "magnetic_order": "none"}, "run_times": {"this_property": ["Our DFT code, r²SCAN single point with Bader charges (8 atoms, 722 k-points): 22 s on 4 vCPUs (AMD EPYC)."]}}